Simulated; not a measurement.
{"formula": "Li4Pd3", "space_group": "I4/mmm", "property": "Bader charges", "method": {"name": "r²SCAN, with Bader's analysis of the density", "program": "our DFT code", "known_error": "In our tests on over 100 crystals, our DFT code's and VASP's mean charges of an element differed by 0.01 e in the median, and by about 0.3 e at most, in perchlorates, where our DFT code's match a calculation with all the electrons."}, "notes": ["Sites are numbered by element in the order of the structure's list, and are given only where an element's atoms differ by 0.05 e or more.", "A Bader charge is not an oxidation state: in a salt it's usually smaller, and in an alloy it also counts how the atoms share the space.", "Our own script averages the atoms' charges, and gives any maximum of the density on a bond between two like atoms of a non-metal or metalloid to those atoms.", "Electrons between the atoms, as in an electride, count as an atom's unless the density has a maximum there."], "values": {"mean_charges_e": {"Li": 0.84, "Pd": -1.12}, "charges_of_unlike_sites_e": {"Pd1": -0.88, "Pd2": -1.25}, "mean_basin_volumes_Å3": {"Li": 3.3, "Pd": 26.9}}, "structure": {"cell": {"a": 2.981, "c": 21.128}, "sites": [["Li", "4e", 0, 0, 0.2921], ["Li", "4e", 0, 0, 0.4302], ["Pd", "2a", 0, 0, 0], ["Pd", "4e", 0, 0, 0.1411]], "relaxed_in": "r²SCAN", "starting_structure": "a calculated one from the Alexandria database"}, "ground_state": {"method": "r²SCAN", "program": "our DFT code", "energy_above_hull_meV_per_atom": 21, "magnetic_order": "none"}, "run_times": {"this_property": ["Our DFT code, r²SCAN single point with Bader charges (7 atoms, 1,152 k-points): 25 s on 4 vCPUs (Intel Xeon)."]}}